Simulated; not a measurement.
{"formula": "TbNiNpO6", "space_group": "P-31c", "property": "magnetic ground state among collinear orders", "method": {"name": "r²SCAN+U (U = 2.4 eV on Ni)", "program": "our DFT code", "known_error": "On oxides and halides with a U in our tests, it told rightly whether a magnet has a net moment or is an antiferromagnet in 158 of 184, missed measured ordered moments by 0.3 μB on average, and gave an order to 10 of 11 that really have none."}, "notes": ["The moments are spins alone, and a site's is that within a sphere whose radius is about 0.4 of its atom's shortest bond.", "The values with spin–orbit coupling rest on a further run, with no atom moved and the spins started along c. All the others leave it out. That run, and the one without it on the same k-points, are VASP's in r²SCAN+U, since our DFT code can't add it with our PAW files that hold 4f electrons in the core. VASP's hold them there too.", "Tb is calculated as trivalent, with its 4f electrons held in the core, so their moment and levels are left out. Its PAW file is pslibrary's, regenerated with an added f projector that was set by agreement with VASP.", "Tb's filled 4f level can really lie above the anions' bands, and narrow the gap greatly.", "In our tests on oxides of divalent Mn or Ni, the gap in r²SCAN with a U was mostly too narrow, by up to 1.8 eV.", "With spin–orbit coupling a gap in r²SCAN+U is usually too narrow, so it needn't be nearer the real one than the gap without.", "The ground state's values with spin–orbit coupling are our DFT code's without it, plus the changes that VASP finds in r²SCAN+U, since our DFT code can't add it with our PAW files that hold 4f electrons in the core."], "caution": "Some of these results are doubtful; see the notes after them.", "structure": {"cell": {"a": 5.248, "c": 9.966}, "sites": [["Tb", "2b", 0, 0, 0], ["Ni", "2c", "1/3", "2/3", 0.25], ["Np", "2d", "2/3", "1/3", 0.25], ["O", "12i", 0.0073, 0.3543, 0.6378]], "relaxed_in": "r²SCAN+U (U = 2.4 eV on Ni)", "starting_structure": "a calculated one from the Alexandria database"}, "values": {"magnetic_order_without_4f_moments": "antiferromagnetic", "kind_of_order_is_decided_in_this_method": false, "net_moment_without_4f_moments_μB_per_formula_unit": 0.0, "site_moments_without_4f_moments_μB": {"Ni": [1.66, -1.66], "O": [0.04, -0.04]}, "with_spin_orbit": {"sizes_of_spin_moments_without_4f_moments_μB": {"Ni": 1.66}}, "without_it_on_the_same_k_points": {"sizes_of_spin_moments_without_4f_moments_μB": {"Ni": 1.68}}, "list_of_orders": [{"order": "the ground state's order (spins opposed in none of the Ni–Ni pairs at 5.25 Å and all at 5.83 Å)", "energy_meV_per_magnetic_atom": -0.4}, {"order": "spins opposed in none of the Ni–Ni pairs at 5.25 Å and half at 5.83 Å", "energy_meV_per_magnetic_atom": -0.3}, {"order": "parallel spins", "energy_meV_per_magnetic_atom": 0}, {"order": "spins opposed in 2/3 of the Ni–Ni pairs at 5.25 Å and half at 5.83 Å", "energy_meV_per_magnetic_atom": 0.4}]}, "ground_state": {"method": "r²SCAN+U", "program": "our DFT code", "energy_above_hull_meV_per_atom": 33}, "notes_on_the_results": {"notes": ["By their coarse meshes of k-points, the list's energies can be several meV off.", "The magnetic order is undecided, since the lowest states are too close to rank with confidence. One of them has a net moment of 2.0 μB per formula unit, and the values are for another. Spins are parallel out to 5.25 Å, and opposed in all of the Ni–Ni pairs at 5.83 Å and in all at 7.85 Å. The spins form alternating (001) layers, 5.0 Å apart.", "This is the lowest state found from seven collinear starts. The list's distances and energies, per Ni, are from rougher runs with fewer k-points, on the structure relaxed from parallel spins. With the full k-points, and relaxed only where that promised a gain, this state lies 0.5 meV per Ni below parallel spins. Relaxing this order promised next to no gain, so its structure is the one to which the parallel start relaxed. The gap depends on the order: in r²SCAN+U and on the same k-points, another state, with a net moment of 2.0 μB per formula unit, has a gap that is 0.07 eV narrower. The list leaves out further states, from +0.4 up.", "The ground state's band edges weren't searched for again with spin–orbit coupling, so its gap with that may be too wide."]}}